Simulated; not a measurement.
{"formula": "Cr2O5", "space_group": "Cmcm", "property": "effective masses", "method": {"name": "r²SCAN+U+rVV10 without spin–orbit coupling or phonons, as the bare bands' conductivity masses, averaged over each edge's carriers at 300 K", "program": "The DFT code and BoltzTraP2 26.3.1"}, "notes": ["The layers lie in the ac plane.", "A carrier's mass is the harmonic mean over directions.", "The distance to the next band is the least at one k-point, among the states within 0.1 eV of the edge.", "The moments are held in their order, which a real crystal may have lost at 300 K. Another order, even of nearly the same energy, can halve or double a heavy mass.", "Values are capped at 50 mₑ. A heavier mass is only rough, and the interpolation's noise can make it far too light.", "These masses can depend strongly on the U, and with the same U two codes differed by a quarter in one of our tests. Real carriers in such a crystal may hop as small polarons, which are left out.", "Coordinates of k are in the reciprocal axes of the conventional cell.", "The remaining notes are on the crystal's structure and ground state.", "In our tests on oxides, the gap in r²SCAN with a U missed measured ones by 0.5 eV on average, and was about as often too wide as too narrow.", "r²SCAN+U+rVV10 can choose the wrong magnetic order, or give one to a crystal that really has none."], "caution": "Some of these results are doubtful; see the notes after them.", "values": {"electron_mass_mₑ": 11, "electron_masses_by_direction_mₑ": {"along a": 4.5, "along c": 36, "along b": "over 50"}, "electron_mass_within_layers_mₑ": 8.1, "electron_density_of_states_mass_mₑ": 16, "effective_density_of_conduction_states_at_300_K_per_cm3": 1.7e+21, "conduction_bottom_at": "near k = (0.41, 0.89, 0.44)", "distance_to_the_next_conduction_band_of_its_spin_eV": 0.03, "hole_mass_mₑ": 10, "hole_masses_by_direction_mₑ": {"along c": 5.4, "along a": 11, "along b": "over 50"}, "hole_mass_within_layers_mₑ": 7.2, "hole_density_of_states_mass_mₑ": 17, "effective_density_of_valence_states_at_300_K_per_cm3": 1.8e+21, "valence_top_at": "near k = (0.29, 0, 0)", "distance_to_the_next_valence_band_of_its_spin_eV": 0.03}, "structure": {"cell": {"a": 3.578, "b": 9.992, "c": 10.812}, "sites": [["Cr", "8f", 0, 0.2014, 0.1006], ["O", "4c", 0, 0.2732, 0.25], ["O", "8f", 0, 0.048, 0.1157], ["O", "8f", 0, 0.2506, 0.5692]], "relaxed_in": "r²SCAN+U+rVV10 (U = 1 eV on Cr)", "starting_structure": "a calculated one from the Alexandria database"}, "ground_state": {"method": "r²SCAN+U+rVV10", "program": "dft", "energy_above_hull_meV_per_atom": 142, "magnetic_order": "antiferromagnetic"}, "notes_on_the_results": {"notes": ["Electrons, whose edge lies at a point near k = (0.41, 0.89, 0.44): 4.54 mₑ along a, 36.2 along c and 70 along b, with a harmonic mean of 11.5. Within the layers the mass runs from 4.54 mₑ along a to 36.2 along c, with a harmonic mean of 8.08. Their density-of-states mass, with all bands and valleys, is 16.5 mₑ. At the edge's own wavevector, the next band of its spin lies 0.15 eV higher. Among the states within 0.1 eV of the edge, that vertical distance falls to about 0.03 eV.", "Holes, whose edge lies at a point near k = (0.29, 0, 0): 5.38 mₑ along c, 10.7 along a and 83 along b, with a harmonic mean of 10.3. Within the layers the mass runs from 5.38 mₑ along c to 10.7 along a, with a harmonic mean of 7.15. Their density-of-states mass, with all bands and valleys, is 17.3 mₑ. At the edge's own wavevector, the next band of its spin lies 0.23 eV lower. Among the states within 0.1 eV of the edge, that vertical distance falls to about 0.03 eV.", "HSE06 puts the valence top at zone-boundary point k = (0, 0, 0.5), so the holes' masses may differ from these.", "The gap of these bands, 1.58 eV, is well under HSE06's, 3.05, but HSE06 can overstate the gaps of such compounds, so either may be the nearer.", "The remaining notes are on the crystal's structure and ground state.", "The crystal's relaxation moved far from the starting structure.", "Another structure of this formula, one from the Materials Project in space group Pmmn, lies 30 meV per atom below the crystal."], "on_the_method": {"known_error": "We have no test on magnets or on bands as narrow as its electrons' and holes', whose masses depend strongly on the functional and the U, and whose real carriers often hop as small polarons."}}, "run_times": {"this_property": ["r²SCAN+U+rVV10 single point with band energies, 6 runs (14 atoms, 192 k-points, spin-polarised): from 18 s to 35 s (both of those: bands at 320 k-points) on 16 vCPUs, summing to 2.7 min.", "BoltzTraP2, band interpolation and Boltzmann transport (14 atoms, 10 bands, 612 irreducible k-points): 9 s on 4 vCPUs (AMD EPYC).", "Together these used 44 vCPU-minutes."]}}